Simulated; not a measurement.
{"formula": "VRhIrGa", "space_group": "I-4m2", "property": "Bader charges", "method": {"name": "r²SCAN, with Bader's analysis of the density", "program": "our DFT code", "known_error": "In our tests on over 100 crystals, our DFT code's and VASP's mean charges of an element differed by 0.01 e in the median, and by about 0.3 e at most, in perchlorates, where our DFT code's match a calculation with all the electrons."}, "notes": ["A Bader charge is not an oxidation state: in a salt it's usually smaller, and in an alloy it also counts how the atoms share the space.", "Our own script averages the atoms' charges, and gives any maximum of the density on a bond between two like atoms of a non-metal or metalloid to those atoms.", "Electrons between the atoms, as in an electride, count as an atom's unless the density has a maximum there.", "The values leave out spin–orbit coupling.", "The remaining notes are on the crystal's structure and ground state.", "r²SCAN can give a metal moments that are too large, or that the real one lacks, and can choose the wrong order."], "structure": {"cell": {"a": 3.961, "c": 6.984}, "sites": [["V", "2a", 0, 0, 0], ["Rh", "2c", 0, 0.5, 0.25], ["Ir", "2d", 0, 0.5, 0.75], ["Ga", "2b", 0, 0, 0.5]], "relaxed_in": "r²SCAN", "starting_structure": "a calculated one from the Alexandria database"}, "values": {"mean_charges_e": {"V": 1.29, "Rh": -0.65, "Ir": -1.16, "Ga": 0.52}, "mean_basin_volumes_Å3": {"V": 9.1, "Rh": 15.9, "Ir": 18.8, "Ga": 11.0}}, "ground_state": {"method": "r²SCAN", "program": "our DFT code", "energy_above_hull_meV_per_atom": 68, "magnetic_order": "ferromagnetic"}, "run_times": {"this_property": ["Our DFT code, r²SCAN single point with Bader charges (8 atoms, 2,304 k-points, spin-polarised): 3.1 min on 16 vCPUs (Intel Xeon)."]}}